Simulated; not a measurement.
{"formula": "Sr3Ac2N4", "space_group": "C2/m", "property": "band gap", "method": {"name": "HSE06, without phonons or spin–orbit coupling, but for the values that name the coupling", "program": "dft", "known_error": "In our tests HSE06 closed several narrow gaps, of up to 0.3 eV, and an optical one of 0.75 eV. A zero can also be false where the real crystal has a lower symmetry."}, "notes": ["The calculation keeps the crystal's symmetry, so it could miss a gap that needs orbitals or charges to order, or atoms to pair."], "caution": "The crystal's structure or ground state is in some doubt; see the notes after the results.", "structure": {"cell": {"a": 12.695, "b": 3.802, "c": 9.525, "beta": 119.05}, "sites": [["Sr", "2a", 0, 0, 0], ["Sr", "4i", 0.2147, 0, 0.8302], ["Ac", "4i", 0.3993, 0, 0.6239], ["N", "4i", 0.1931, 0, 0.316], ["N", "4i", 0.4051, 0, 0.1181]], "relaxed_in": "r²SCAN", "starting_structure": "a calculated one from the Alexandria database"}, "values": {"band_gap_eV": 0.0, "band_gap_with_spin_orbit_eV": 0.0}, "ground_state": {"method": "r²SCAN", "program": "dft", "energy_above_hull_meV_per_atom": 49, "band_gap_eV": 0.0, "band_gap_with_spin_orbit_eV": 0.0, "magnetic_order": "none"}, "notes_on_the_results": {"notes": ["The valence and conduction bands overlap, by at least 0.20 eV.", "When HSE06 is made self-consistent with spin–orbit coupling, any gap is still under 0.05 eV.", "The remaining notes are on the crystal's structure and ground state.", "The ground state's bands, in r²SCAN, touch or overlap only slightly, and that functional can close a real gap.", "Spin–orbit coupling takes the ground state's density of states at the Fermi level from 0.18 to 0.07 per eV per atom."]}, "run_times": {"this_property": ["HSE06 single point with band energies (9 atoms, 108 k-points, bands at 8 k-points): 58 s on 16 vCPUs (Intel Xeon).", "HSE06+SOC single point with band energies (9 atoms, 108 k-points, bands at 1 k-point): 5.4 h on 32 vCPUs (Intel Xeon).", "Together these used 174 vCPU-hours."]}}